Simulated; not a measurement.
{"series": "Core levels after a step on several surfaces: Sn(tBu)(NMe₂)₃ binds at X–H and loses NMe₂ as HNMe₂", "what_changes": "the surface", "about": "These values are gathered from the members' own records, and the series may have further members that aren't given here. A pair of members is compared in the methods that have both. The methods disagree on it if two put it in opposite orders, each by more than any stated margin, and it's otherwise too close to tell if one is within that margin. Signs are counted likewise. A percentage is null where the mean size is within the margin. Agreement between methods doesn't show that they're right.", "quantities": [{"quantity": "Sn 3d5/2 binding energy from the clean face's vacuum level, in eV", "methods_and_checks": ["Plane-wave PAW DFT in VASP 6.6.1, as the difference of total energies with and without a core hole, corrected on a surface for the hole's periodic images. Each functional takes the same structure, which r²SCAN+rVV10 in our DFT code relaxed, mostly from a learned potential's proposal. Each element's binding energies are tied to one measured line, so the functionals' agreement on their size shows little, and it's their changes between members that test them. The runs have a frozen core, and on our test molecules r²SCAN's 2p shifts of Al, Si, P and S were on average 6 to 7% larger than all-electron PySCF's, by up to 0.6 eV, and some metals' were off by as large a share or more. A small shift whose initial- and final-state parts nearly cancel can be off by a larger one. A member with unlike atoms of an element gives the sort that its note names. Unless the quantity names an element, that atom can be of another element from one member to the next, as the one that binds comes first. Outside metals each face has its own zero, its vacuum level, so a change of binding energy between faces includes that of their potentials, and spectra wouldn't show it as it stands. Members can differ in their site and coverage, and their own records have the known errors."], "members": [{"member": "hydroxylated wurtzite ZnO(0001), with 5.6 bridging OH per nm²", "note": "3d5/2 of Sn in C8H21N2Sn, bonded to 2 N and C, and to 2 O of the surface; its own record has a doubt; its sort is unchecked against measurements", "r²SCAN": 489.22, "HSE06": 489.27, "PBEsol": 489.08}, {"member": "α-cristobalite SiO₂(101) with 4.9 single silanols per nm²", "note": "3d5/2 of Sn in C8H21N2Sn, bonded to 2 N and C, and to O of the surface; its sort is unchecked against measurements", "r²SCAN": 492.47, "HSE06": 492.58, "PBEsol": 492.29}], "agreement": {"margin": 0.1, "all methods": {"on_each_member's_sign": {"agree": 2, "disagree": 0}, "on_each_pair's_order": {"agree": 1, "disagree": 0}}, "HSE06 against r²SCAN": {"on_each_member's_sign": {"agree": 2, "disagree": 0}, "on_each_pair's_order": {"agree": 1, "disagree": 0}, "mean_difference": 0.08, "mean_absolute_difference_as_percent_of_the_mean_size": 0.0, "mean_absolute_difference_in_changes_between_members_as_percent_of_their_mean_size": 1.8}, "PBEsol against r²SCAN": {"on_each_member's_sign": {"agree": 2, "disagree": 0}, "on_each_pair's_order": {"agree": 1, "disagree": 0}, "mean_difference": -0.16, "mean_absolute_difference_as_percent_of_the_mean_size": 0.0, "mean_absolute_difference_in_changes_between_members_as_percent_of_their_mean_size": 1.2}}}, {"quantity": "N 1s binding energy from the clean face's vacuum level, in eV", "methods_and_checks": ["Plane-wave PAW DFT in VASP 6.6.1, as the difference of total energies with and without a core hole, corrected on a surface for the hole's periodic images. Each functional takes the same structure, which r²SCAN+rVV10 in our DFT code relaxed, mostly from a learned potential's proposal. Each element's binding energies are tied to one measured line, so the functionals' agreement on their size shows little, and it's their changes between members that test them. The runs have a frozen core, and on our test molecules r²SCAN's 2p shifts of Al, Si, P and S were on average 6 to 7% larger than all-electron PySCF's, by up to 0.6 eV, and some metals' were off by as large a share or more. A small shift whose initial- and final-state parts nearly cancel can be off by a larger one. A member with unlike atoms of an element gives the sort that its note names. Unless the quantity names an element, that atom can be of another element from one member to the next, as the one that binds comes first. Outside metals each face has its own zero, its vacuum level, so a change of binding energy between faces includes that of their potentials, and spectra wouldn't show it as it stands. Members can differ in their site and coverage, and their own records have the known errors."], "members": [{"member": "hydroxylated wurtzite ZnO(0001), with 5.6 bridging OH per nm²", "note": "1s of N in C8H21N2Sn, bonded to 2 C and Sn, and to Zn of the surface; its own record has a doubt; its sort is unchecked against measurements", "r²SCAN": 401.48, "HSE06": 401.49, "PBEsol": 401.67}, {"member": "α-cristobalite SiO₂(101) with 4.9 single silanols per nm²", "note": "1s of N in C8H21N2Sn, bonded to 2 C and Sn; its sort is unchecked against measurements", "r²SCAN": 404.14, "HSE06": 404.24, "PBEsol": 404.3}], "agreement": {"margin": 0.1, "all methods": {"on_each_member's_sign": {"agree": 2, "disagree": 0}, "on_each_pair's_order": {"agree": 1, "disagree": 0}}, "HSE06 against r²SCAN": {"on_each_member's_sign": {"agree": 2, "disagree": 0}, "on_each_pair's_order": {"agree": 1, "disagree": 0}, "mean_difference": 0.055, "mean_absolute_difference_as_percent_of_the_mean_size": 0.0, "mean_absolute_difference_in_changes_between_members_as_percent_of_their_mean_size": 3.4}, "PBEsol against r²SCAN": {"on_each_member's_sign": {"agree": 2, "disagree": 0}, "on_each_pair's_order": {"agree": 1, "disagree": 0}, "mean_difference": 0.175, "mean_absolute_difference_as_percent_of_the_mean_size": 0.0, "mean_absolute_difference_in_changes_between_members_as_percent_of_their_mean_size": 1.1}}}, {"quantity": "C 1s binding energy from the clean face's vacuum level, in eV", "methods_and_checks": ["Plane-wave PAW DFT in VASP 6.6.1, as the difference of total energies with and without a core hole, corrected on a surface for the hole's periodic images. Each functional takes the same structure, which r²SCAN+rVV10 in our DFT code relaxed, mostly from a learned potential's proposal. Each element's binding energies are tied to one measured line, so the functionals' agreement on their size shows little, and it's their changes between members that test them. The runs have a frozen core, and on our test molecules r²SCAN's 2p shifts of Al, Si, P and S were on average 6 to 7% larger than all-electron PySCF's, by up to 0.6 eV, and some metals' were off by as large a share or more. A small shift whose initial- and final-state parts nearly cancel can be off by a larger one. A member with unlike atoms of an element gives the sort that its note names. Unless the quantity names an element, that atom can be of another element from one member to the next, as the one that binds comes first. Outside metals each face has its own zero, its vacuum level, so a change of binding energy between faces includes that of their potentials, and spectra wouldn't show it as it stands. Members can differ in their site and coverage, and their own records have the known errors."], "members": [{"member": "hydroxylated wurtzite ZnO(0001), with 5.6 bridging OH per nm²", "note": "1s of C in C8H21N2Sn, bonded to 3 H and N; its own record has a doubt; its sort is unchecked against measurements", "r²SCAN": 288.54, "HSE06": 288.54, "PBEsol": 288.52}, {"member": "α-cristobalite SiO₂(101) with 4.9 single silanols per nm²", "note": "1s of C in C8H21N2Sn, bonded to 3 H and N; its sort is unchecked against measurements", "r²SCAN": 291.39, "HSE06": 291.43, "PBEsol": 291.34}], "agreement": {"margin": 0.1, "all methods": {"on_each_member's_sign": {"agree": 2, "disagree": 0}, "on_each_pair's_order": {"agree": 1, "disagree": 0}}, "HSE06 against r²SCAN": {"on_each_member's_sign": {"agree": 2, "disagree": 0}, "on_each_pair's_order": {"agree": 1, "disagree": 0}, "mean_difference": 0.02, "mean_absolute_difference_as_percent_of_the_mean_size": 0.0, "mean_absolute_difference_in_changes_between_members_as_percent_of_their_mean_size": 1.4}, "PBEsol against r²SCAN": {"on_each_member's_sign": {"agree": 2, "disagree": 0}, "on_each_pair's_order": {"agree": 1, "disagree": 0}, "mean_difference": -0.035, "mean_absolute_difference_as_percent_of_the_mean_size": 0.0, "mean_absolute_difference_in_changes_between_members_as_percent_of_their_mean_size": 1.1}}}, {"quantity": "shift from the substrate's own line, of a surface atom that the species has changed, in eV", "methods_and_checks": ["Plane-wave PAW DFT in VASP 6.6.1, as the difference of total energies with and without a core hole, corrected on a surface for the hole's periodic images. Each functional takes the same structure, which r²SCAN+rVV10 in our DFT code relaxed, mostly from a learned potential's proposal. Each element's binding energies are tied to one measured line, so the functionals' agreement on their size shows little, and it's their changes between members that test them. The runs have a frozen core, and on our test molecules r²SCAN's 2p shifts of Al, Si, P and S were on average 6 to 7% larger than all-electron PySCF's, by up to 0.6 eV, and some metals' were off by as large a share or more. A small shift whose initial- and final-state parts nearly cancel can be off by a larger one. A member with unlike atoms of an element gives the sort that its note names. Unless the quantity names an element, that atom can be of another element from one member to the next, as the one that binds comes first. Outside metals each face has its own zero, its vacuum level, so a change of binding energy between faces includes that of their potentials, and spectra wouldn't show it as it stands. Members can differ in their site and coverage, and their own records have the known errors."], "members": [{"member": "hydroxylated wurtzite ZnO(0001), with 5.6 bridging OH per nm²", "note": "1s of surface O bonded to Zn, and to Sn of the species; its own record has a doubt; its sort is unchecked against measurements. Its polar slab has a field that, by a PBEsol test of one ending, lowers the top's lines against the substrate's own by roughly 0.2 eV, which can be most of a shift.", "r²SCAN": -1.23, "HSE06": -1.21, "PBEsol": -1.24}, {"member": "α-cristobalite SiO₂(101) with 4.9 single silanols per nm²", "note": "1s of surface O bonded to Si, and to Sn of the species; its sort is unchecked against measurements", "r²SCAN": -1.18, "HSE06": -1.2, "PBEsol": -1.14}], "agreement": {"margin": 0.1, "all methods": {"on_each_member's_sign": {"agree": 2, "disagree": 0}, "on_each_pair's_order": {"agree": 0, "disagree": 0, "too_close_to_tell": 1}}, "HSE06 against r²SCAN": {"on_each_member's_sign": {"agree": 2, "disagree": 0}, "on_each_pair's_order": {"agree": 0, "disagree": 0, "too_close_to_tell": 1}, "mean_difference": 0.0, "mean_absolute_difference_as_percent_of_the_mean_size": 1.7, "mean_absolute_difference_in_changes_between_members_as_percent_of_their_mean_size": null}, "PBEsol against r²SCAN": {"on_each_member's_sign": {"agree": 2, "disagree": 0}, "on_each_pair's_order": {"agree": 0, "disagree": 0, "too_close_to_tell": 1}, "mean_difference": 0.015, "mean_absolute_difference_as_percent_of_the_mean_size": 2.1, "mean_absolute_difference_in_changes_between_members_as_percent_of_their_mean_size": null}}}]}